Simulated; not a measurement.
{"formula": "CsRbAuP", "space_group": "P2_1/m", "property": "refractive index and optical absorption", "method": {"name": "r²SCAN+rVV10 by independent particles, moved to HSE06's gap, without excitons, local fields, phonons or spin–orbit coupling", "program": "dft", "known_error": "In our tests on 54 crystals with direct gaps over 1.2 eV, it missed the refractive index measured below the gap by 3% on average, while Abbe numbers were about a quarter too high, and absorption near the edge was often only half the measured."}, "notes": ["If p, d or f levels of Au form a band edge, spin–orbit coupling mixes them, which can brighten a weak or forbidden transition, though not one that parity forbids, and can shrink the spread between polarisations.", "The onsets share the error of HSE06's gap. In our tests on 150 semiconductors to which it gave 1 to 4 eV, HSE06 missed the measured gap by 0.3 eV on average, and was up to about 1 eV too narrow in ionic ones."], "caution": "Some of these results are doubtful; see the notes after them.", "structure": {"cell": {"a": 6.679, "b": 6.398, "c": 6.337, "beta": 108.69}, "sites": [["Cs", "2e", 0.1742, 0.25, 0.5433], ["Rb", "2e", 0.504, 0.25, 0.1923], ["Au", "2a", 0, 0, 0], ["P", "2e", 0.7487, 0.25, 0.7855]], "relaxed_in": "r²SCAN+rVV10", "starting_structure": "a calculated one from the Open Quantum Materials Database"}, "values": {"refractive_index_at_long_wavelengths": 2.58, "electronic_permittivity": 6.65, "refractive_index_at_589_nm": 3.17, "refractive_index_at_589_nm_by_polarisation": {"at 31° from c": 2.48, "at 49° from a": 3.32, "along b": 3.62}, "birefringence_at_long_wavelengths": 0.47, "birefringence_at_589_nm": 1.132, "abbe_number": null, "onset_of_direct_absorption_at_1_per_μm_eV": 1.54, "onset_above_band_gap_eV": 0.22, "onset_of_direct_absorption_at_10_per_μm_eV": 2.26, "direct_absorption_at_589_nm_per_μm": 3.1, "efficiency_of_an_ideal_solar_cell_0.5_μm_thick_by_direct_absorption_percent": 24.5}, "ground_state": {"method": "r²SCAN+rVV10", "program": "dft", "energy_above_hull_meV_per_atom": 3, "magnetic_order": "none"}, "notes_on_the_results": {"notes": ["Every transition is moved up by 0.37 eV, which makes the least direct gap 1.40 eV, as in HSE06. The band gap in HSE06 is 1.32 eV, and without phonons nothing is absorbed between the two.", "The transition across r²SCAN+rVV10's least direct gap, at Γ, is weak: its Kane energy 2|p|²/m is 0.30 eV, as a mean over polarisations. The first transition at that point whose mean Kane energy is 1 eV or more lies 1.22 eV higher.", "Some polarisation reaches 1 per μm at 1.44 eV, and at 1.92 eV all of them do, a spread of 0.49 eV. The first polarisation lies at 27° from c and the last along b, 90° apart.", "Up to 8 eV, the mean ε₂, smoothed by 0.1 eV, has a peak of 8.8 at 3.5 eV.", "Light of 589 nm lies above the direct gap, so the index there is the real part of a complex one, which we haven't tested and which can change fast with the wavelength. The mean index rises by 0.3326 from 656 to 486 nm, for an Abbe number of 6.6, which doesn't count, since the crystal absorbs at or near those wavelengths.", "Sunlight (AM1.5G) offers 35.5 mA/cm² above the band gap of 1.32 eV, of which a film 500 nm thick on a mirror, with no reflection at its front, absorbs 26.2 by direct transitions. With only the radiative loss of a perfect absorber with that gap, a film's efficiency would be 24.5%.", "Spin–orbit coupling, which is left out, narrows the least direct gap by 0.07 eV, and may move the onsets by as much.", "The remaining notes are on the crystal's structure and ground state.", "At its size, the gap in r²SCAN+rVV10 is typically 20 to 40% too narrow, by our tests, and can be under half the real one."]}, "run_times": {"this_property": ["HSE06 single point with band energies (8 atoms, 72 k-points, bands at 3 k-points): 23 s on 16 vCPUs (Intel Xeon).", "r²SCAN+rVV10 single point with independent-particle optics (8 atoms, 150 k-points, 75-point k-mesh for the optics, 87 bands, k·p interpolation between the k-points): 72 s on 4 vCPUs (Intel Xeon).", "r²SCAN+rVV10 single point with independent-particle optics (8 atoms, 150 k-points, 1 k-point for the optics, 14 empty bands): 40 s on 4 vCPUs (Intel Xeon).", "Together these used 14 vCPU-minutes."]}}